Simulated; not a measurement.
{"material": "A free film of rock salt (Fm-3m) ZnO with (100) faces, 4 layers of cations thick, at its crystal's own lattice, bare", "series": ["A free film of rock salt (Fm-3m) ZnO with (100) faces, at its crystal's own lattice, bare. What changes is the thickness.", "A free film of a compound in the phase rock salt (Fm-3m) with (100) faces, 4 layers of cations thick, at its crystal's own lattice, bare. What changes is the compound."], "method": "Plane-wave PAW DFT in VASP 6.6.1, with static nuclei and a 600 eV cutoff, on a neutral periodic film of Zn4O4 with 14 Å of vacuum and a dipole correction. It was cut from the crystal's r²SCAN+rVV10 structure (indexed on a cell of 4.259, 4.259 and 4.259 Å at 90.0°, 90.0° and 90.0°), with a face of 3.012 × 3.012 Å at 90.0°. Energies are on a 3×6 k-mesh that is shifted off Γ. Levels are on a 6×6 one with Γ, which can miss a band's edge, and so are HSE06's energies, as differences from r²SCAN+rVV10's. One-shot HSE06 is HSE06's energy and levels on r²SCAN+rVV10's orbitals, without self-consistency. There is no vibrational energy, substrate or electrode. The learned potential PET-MAD, with an electrostatic term of ours, relaxed 114 arrangements of a face on 1 cut between the layers of cations, with the inside held, and then 10 whole films. With its steps, r²SCAN+rVV10 relaxed 1 structure. No larger cell was searched, and no other phase unless the film fell into it. Every atom was free, with no symmetry. The other functionals' values are single points on that structure and on its crystal's. By our own marks, a film keeps its phase if at most a twentieth of its middle layers' bonds break, as few are new, and as vectors they lie within 0.35 Å of the crystal's on average. A bond that moves by over 1.2 Å counts as broken.", "known_errors": ["r²SCAN+rVV10's bare surface energies, as means over Wulff shapes, against 17 measured on oxides, nearly all by calorimetry on powders: 28% off on average (our mark is 25%), and 7 are too large in size; the changes between them are 79% off (mark 50%), and 37 of 49 go the right way. This missed our marks. The measurements disagree too: monoclinic ZrO2 has 3.45 J/m² by its heat of solution (Radha et al., 2009), and 1.93 by that of adsorbing water (Drazin and Castro, 2015).", "r²SCAN+rVV10's shifts of the outer atoms, against 18 from diffraction on TiO2, Al2O3, MgO and ZnO: 64% off on average (our mark is 40%), and 12 are too large in size; 16 of 18 have the right sign. This missed our marks.", "The crystals' ionisation energies in HSE06, one-shot or self-consistent, against 9 from photoemission on oxides and GaN: 7% off on average (our mark is 10%), and 3 are too large in size; the changes between them are 71% off (mark 50%), and 24 of 27 go the right way. This missed our marks.", "A search with twice the effort, from another seed, found a lower form, by over 0.02 J/m², in 0 of 40 bare films that keep their phase. The largest gain was 0.00 J/m², or 0% of their mean surface energy.", "The records give the forms so found, but a film with no such start may have missed as much.", "In PBEsol, Quantum ESPRESSO's energies for each area differ from VASP's by 1.1% on average, in 82 of our bare films.", "On average over the 27 of our bare ZnO films that had both, one-shot HSE06 differs from self-consistent HSE06 by 0.4% in the energy for each area, +0.32 eV (+5.0%) in the ionisation energy and +0.09 eV (+3.4%) in the gap."], "thickness_at_the_crystal's_density_nm": 0.85, "r²SCAN+rVV10_phase": "Of the 12 bonds that its middle has as cut, it has broken 0, and it has made 0 new. As vectors they lie 0.02 Å from the crystal's. The coordination there is 6.0. So it keeps its phase.", "energies": {"about": "The film's energy over that of its crystal, for the area of its two faces, so it's their mean.", "surface_energy_J_per_m2": {"r²SCAN+rVV10": 1.08, "r²SCAN": 0.827, "PBEsol": 0.74, "LDA": 0.969, "one-shot HSE06": 0.66, "HSE06": 0.654, "spread_as_percent_of_the_main_value": 39}, "the_compound's_usual_phase": "wurtzite (P6₃mc)", "the_film's_energy_over_that_phase's_crystal_meV_per_cation": {"r²SCAN+rVV10": 453.7, "r²SCAN": 437.3, "PBEsol": 435.9, "LDA": 490.9, "one-shot HSE06": 443.6, "HSE06": 450.6}, "its_own_crystal's_part_of_that_meV_per_cation": {"r²SCAN+rVV10": 148.0, "r²SCAN": 203.3, "PBEsol": 226.5, "LDA": 216.6, "one-shot HSE06": 256.7, "HSE06": 265.5}}, "r²SCAN+rVV10_stress": {"about": "The film's stress beyond its crystal's, as the mean of its two faces. It's positive where a face would shrink, and x is along the cell's first axis.", "surface_stress_N_per_m": {"xx": 4.18, "yy": 4.17, "xy": 0.0}}, "levels_eV": {"the_top's_vacuum_over_the_bottom's": {"r²SCAN+rVV10": 0.0, "r²SCAN": 0.0, "PBEsol": 0.0, "LDA": 0.0, "HSE06": 0.0}, "about_the_edges": "Against the vacuum beside each face. The film's own edges are its last filled and first empty levels, wherever in the film they lie. The crystal's edges are those of the bulk, placed by the mean potential at the middle layers' cations, so they leave out surface states and confinement.", "the_film's_own_edges": {"r²SCAN+rVV10": {"top": {"ionisation_energy": 5.26, "electron_affinity": 3.91}, "bottom": {"ionisation_energy": 5.26, "electron_affinity": 3.91}, "gap": 1.35}, "one-shot HSE06": {"top": {"ionisation_energy": 6.2, "electron_affinity": 3.68}, "bottom": {"ionisation_energy": 6.2, "electron_affinity": 3.68}, "gap": 2.52}, "HSE06": {"top": {"ionisation_energy": 5.86, "electron_affinity": 3.41}, "bottom": {"ionisation_energy": 5.86, "electron_affinity": 3.41}, "gap": 2.44}}, "the_crystal's_edges": {"r²SCAN+rVV10": {"top": {"ionisation_energy": 5.29, "electron_affinity": 3.73}, "bottom": {"ionisation_energy": 5.29, "electron_affinity": 3.73}, "gap": 1.56}, "one-shot HSE06": {"top": {"ionisation_energy": 6.3, "electron_affinity": 3.52}, "bottom": {"ionisation_energy": 6.3, "electron_affinity": 3.52}, "gap": 2.78}, "HSE06": {"top": {"ionisation_energy": 5.94, "electron_affinity": 3.19}, "bottom": {"ionisation_energy": 5.94, "electron_affinity": 3.19}, "gap": 2.75}}}, "r²SCAN+rVV10_structure": {"about": "Coordinations are Hoppe's effective ones, with their weighted bond lengths. An anion's charge is Bader's, with its hydrogens'. A face's anions are those down to 1.2 Å under its outer layer of cations.", "space_group_within_0.05_A": "P4/nmm", "its_cut_leaves_two_like_faces": true, "the_crystal": {"coordination": 6.0, "bond_A": 2.13, "bader_charge_e": 1.32, "anions": ["1 O on 6 cations at 2.13 Å, -1.32 e"]}, "layers_of_cations_from_the_top": {"coordination": [5.0, 6.0, 6.0, 5.0], "bond_A": [2.125, 2.131, 2.131, 2.125], "bader_charge_e": [1.3, 1.31, 1.31, 1.3]}, "spacings_between_them_A": [2.089, 2.147, 2.089], "their_changes_from_the_crystal's_percent": [-1.9, 0.8, -1.9], "each_face's_anions_and_any_foreign_ones_inside": {"top": ["1 O on 5 cations at 2.13 Å, -1.29 e"], "bottom": ["1 O on 5 cations at 2.13 Å, -1.29 e"]}, "cell_A": [[3.012, 0.0, 0.0], [0.0, 3.012, 0.0], [0.0, 0.0, 20.4]], "fractional_positions": {"O": "0.4958 0.5008 0.6573; 0.9958 0.0008 0.5518; 0.4958 0.5008 0.4482; 0.9959 0.0008 0.3427", "Zn": "0.9965 0.0005 0.6550; 0.4964 0.5006 0.5526; 0.9964 0.0007 0.4474; 0.4967 0.5007 0.3450"}}, "run_times": ["a crystal's r²SCAN+rVV10 relaxation in VASP, with steps from PET-MAD, 2 runs (2 to 4 atoms): 198 to 283 s each on 8 vCPUs (AMD EPYC).", "a search of the faces with the learned potential PET-MAD, 2 runs (8 atoms): 42 to 65 s each on 16 vCPUs (Intel Xeon).", "a film's r²SCAN+rVV10 relaxation in VASP, with steps from PET-MAD (8 atoms): 175 s on 8 vCPUs (Intel Xeon).", "a film's single points in VASP, in r²SCAN+rVV10, r²SCAN, PBEsol and the LDA, with Bader's charges by critic2 (8 atoms): 372 s on 8 vCPUs (AMD EPYC).", "a film's one-shot HSE06 single point in VASP, after one in r²SCAN+rVV10 (8 atoms): 266 s on 8 vCPUs (Intel Xeon).", "a film's HSE06 single point in VASP, after one in r²SCAN+rVV10 (8 atoms): 1,135 s on 16 vCPUs (AMD EPYC).", "a crystal's single points in VASP, in r²SCAN+rVV10, r²SCAN, PBEsol and the LDA, with Bader's charges by critic2, 3 runs (2 to 4 atoms): 72 to 258 s each on 8 vCPUs (AMD EPYC).", "a crystal's one-shot HSE06 single point in VASP, after one in r²SCAN+rVV10, 3 runs (2 to 4 atoms): 159 to 370 s each on 8 vCPUs (AMD EPYC).", "a crystal's HSE06 single point in VASP, after one in r²SCAN+rVV10 (2 atoms): 1,794 s on 16 vCPUs (Intel Xeon).", "a crystal's HSE06 single point in VASP, after one in r²SCAN+rVV10, 2 runs (2 to 4 atoms): 2,383 to 2,392 s each on 32 vCPUs (AMD EPYC)."]}